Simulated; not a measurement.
{"material": "amorphous SiO₂/largely crystalline HfO₂ with an oxide layer of 75% Tb and 25% Sc", "family": "dipole layers between amorphous silica and largely crystalline hafnia", "design": {"dopant": "Sc", "codopant": "Tb", "share": 75}, "added_cations_1e14_per_cm2": {"Sc": 1.81, "Tb": 5.44}, "method": "Learned potentials made this structure. NEP89 quenched the two films, and PET-MAD relaxed them, and then, with every mass set to 25 u, melted the middle of the stack at 5000 K, held it at 3200 K for 4.5 ps, cooled it to 1400 K in 9 ps and then to 100 K, and relaxed it. r²SCAN in our DFT code at 500 eV (PAW, Γ point, dipole correction) then relaxed it for up to 12 steps, towards 0.12 eV/Å. Atoms tagged 0 stayed where the potentials put them, and those tagged 2 moved as one body. The undoped stacks' and crystalline oxides' values were calculated beforehand in our DFT code, with the same PAW files. A threshold shift is the vacuum step of a blank, which is the same stack with a layer of HfO₂, less this stack's. The learned potential is poor for open 4f shells, so it melted Y in place of Tb, and only the DFT relaxation tells the two apart. There Tb is trivalent, with its 4f electrons held in the core, so their levels are left out of the gap.", "check_against_measurements": "This method missed its check: for six elements, differences between mean shifts were 0.32 V off, where 0.25 was allowed and predicting no change gives 0.44. That supports a large change's direction, and not its size. The other quantities are unchecked. Measured with Sc alone, in other stacks: −0.05 V for a whole film of its oxide, with fixed charge taken out (Adachi et al., ECS Transactions 11(4), 157, 2007). No measured shift was compared for Tb.", "limits": "There is no silicon channel, gate metal or fixed charge, and the layer was put at the interface by hand. The potentials have no explicit long-range electrostatics. PET-MAD's energies favour large dipoles more than r²SCAN's do, so it probably exaggerates differences between layers. The slab's free faces can set its gap. The melt's height is fixed by an assumed volume for each oxide, which the added thickness mostly repeats.", "note": "This is one small glass. Its step scatters from glass to glass by 0.6 to 1.2 V, depending on the layer, so only the mean of many is a prediction. A state's shares are as our DFT code divides it among the atoms, and another division would give other shares.", "caution": "Some of these results are doubtful; see the notes after them.", "zero_of_the_shifts": "The blank only adds HfO₂ to HfO₂, which should shift nothing, yet its vacuum step lies 0.26 ± 0.05 V from that of the stack with no layer, for an unknown cause. So the zero of these shifts is unsure by about that much, and those from the blank were mostly more negative than the measured ones. This layer's mean shift is negative from the blank and positive from the stack with no layer, so the calculation doesn't show which way it moves a threshold.", "threshold_shift_of_all_cells_V": {"mean": -0.254, "standard_error": 0.078, "cells": 127, "mean_from_the_stack_with_no_layer": 0.014}, "r2SCAN": {"vacuum_step_hafnia_less_silica_eV": -1.058, "slab_gap_eV": 4.193, "highest_filled_state_shares": {"Si": 0.0, "O": 0.96, "Hf": 0.04, "Tb": 0.0, "Sc": 0.0}, "lowest_empty_state_shares": {"Si": 0.0, "O": 0.42, "Hf": 0.54, "Tb": 0.03, "Sc": 0.01}, "threshold_shift_V": -0.486, "largest_force_left_eV_per_angstrom": 0.116, "dopants": {"Sc": {"effective_coordination_number": 4.91, "oxygen_bond_angstrom": 2.093, "share_of_its_oxygens_on_Si": 0.38, "share_of_its_oxygens_on_Hf": 0.5}, "Tb": {"effective_coordination_number": 5.31, "oxygen_bond_angstrom": 2.284, "share_of_its_oxygens_on_Si": 0.33, "share_of_its_oxygens_on_Hf": 0.71}}, "Si_O_Si_bridges": 43, "oxygens_on_one_Si": 10, "O_O_bonds": 0}, "structure_from_the_learned_potentials": {"cell_angstrom": [10.5, 10.5, 29.0], "elements": "Si O Si Si Si O O O O Si O O Si O O O O O Si O O Si O O Si Si O Si O Si O O O O Si O O Si O Si O O O Si Si O Si Si Si O Si O O O Si O O O O O O O O Si O O O O O Si O O Hf O Hf O O O O O O Hf O O O Hf Hf O Hf O O Hf Hf Hf O O Hf O Hf O O Hf Hf Hf O Hf O O O Hf O O Hf Hf Hf O O O O O O Hf O O Hf O O O O O O O O O O Hf O O Hf Hf O O O O Tb O O Sc Tb Tb O Sc O O O Tb O O O O Tb O O Tb", "tags": "00001001110001000001110011011001110110111000011011000011100110111100100022121212221221212222211121112112212222112212212112211122222111111211111111111111111111111111", "positions_angstrom": [[8.664, 9.329, 6.3], [10.185, 8.838, 6.239], [7.684, 6.596, 6.153], [7.259, 2.282, 8.578], [7.884, 8.74, 11.547], [2.057, 10.131, 6.221], [5.978, 1.662, 7.785], [2.4, 5.88, 11.336], [4.545, 6.72, 12.607], [2.762, 2.349, 9.197], [9.453, 3.037, 5.306], [3.985, 9.291, 7.696], [4.941, 5.082, 6.326], [10.154, 10.237, 9.779], [10.035, 4.465, 7.555], [1.264, 8.725, 8.284], [8.048, 9.364, 7.82], [1.68, 3.224, 8.352], [7.469, 8.053, 8.619], [5.737, 0.876, 12.134], [3.754, 7.45, 9.925], [2.364, 9.639, 12.221], [6.226, 5.941, 5.81], [8.746, 0.332, 5.689], [5.22, 4.338, 9.248], [3.938, 6.351, 11.132], [8.416, 2.32, 7.463], [9.135, 0.766, 10.608], [4.136, 3.163, 9.359], [5.539, 1.998, 6.239], [4.389, 0.881, 5.969], [0.016, 5.713, 12.479], [0.41, 7.601, 10.534], [7.89, 1.331, 9.715], [3.386, 0.126, 7.01], [2.272, 2.042, 10.728], [0.399, 5.001, 9.962], [2.026, 5.938, 6.173], [8.452, 10.228, 11.652], [5.272, 9.962, 11.578], [6.72, 3.694, 9.203], [6.88, 1.986, 5.316], [7.811, 8.13, 5.551], [4.512, 8.522, 8.997], [0.859, 4.606, 8.469], [9.789, 1.96, 11.431], [2.3, 2.124, 12.357], [1.22, 8.806, 6.663], [0.794, 6.098, 11.096], [5.017, 5.254, 10.578], [9.922, 4.499, 5.926], [8.8, 5.603, 5.53], [1.813, 5.718, 7.774], [5.887, 7.891, 8.478], [8.673, 8.538, 14.246], [1.334, 3.159, 13.139], [6.31, 8.738, 11.864], [4.932, 5.23, 7.929], [3.539, 5.602, 5.707], [1.982, 9.609, 10.677], [1.852, 8.443, 13.18], [0.9, 5.006, 5.41], [4.882, 9.799, 10.01], [0.75, 9.027, 9.785], [8.064, 8.026, 10.108], [8.772, 7.053, 14.97], [4.967, 3.49, 6.015], [1.839, 7.519, 5.92], [1.929, 0.566, 12.903], [8.409, 1.913, 5.892], [7.998, 6.759, 7.767], [3.024, 1.074, 8.254], [6.226, 5.201, 22.168], [7.337, 3.451, 21.878], [4.603, 0.094, 19.505], [10.058, 10.448, 21.68], [5.016, 4.161, 14.591], [7.668, 1.702, 23.692], [6.138, 6.664, 17.887], [4.859, 1.698, 23.644], [10.058, 3.444, 21.676], [3.561, 10.448, 23.267], [6.073, 8.827, 20.034], [2.089, 10.447, 21.875], [7.339, 10.453, 21.878], [2.476, 2.539, 17.423], [0.974, 1.698, 22.157], [8.991, 0.26, 18.896], [0.976, 8.698, 22.16], [2.417, 8.699, 23.69], [2.416, 1.701, 23.683], [8.813, 3.448, 23.265], [0.975, 5.197, 22.158], [10.178, 3.521, 19.407], [2.293, 1.746, 15.67], [0.739, 8.512, 19.932], [6.226, 8.702, 22.166], [3.678, 8.798, 19.194], [9.929, 6.686, 19.628], [8.392, 2.902, 18.158], [4.81, 10.451, 21.684], [4.989, 7.033, 19.47], [5.0, 5.282, 16.756], [8.813, 10.45, 23.267], [7.67, 5.199, 23.694], [7.687, 3.092, 16.232], [10.111, 1.699, 23.636], [4.86, 5.2, 23.643], [2.088, 6.948, 21.876], [6.223, 1.701, 22.167], [7.366, 9.438, 14.368], [3.302, 4.118, 16.577], [3.562, 6.947, 23.268], [3.559, 3.448, 23.267], [0.307, 10.437, 19.36], [10.056, 6.947, 21.676], [4.859, 8.698, 23.64], [7.174, 5.027, 15.95], [2.416, 5.198, 23.689], [7.546, 8.947, 16.84], [6.166, 1.694, 20.023], [8.815, 6.948, 23.268], [7.669, 8.704, 23.694], [0.687, 1.77, 20.037], [7.493, 9.55, 18.724], [0.763, 5.138, 20.026], [4.808, 6.949, 21.683], [10.111, 5.196, 23.633], [4.808, 3.448, 21.685], [2.088, 3.45, 21.872], [10.111, 8.694, 23.636], [1.16, 10.106, 17.584], [5.802, 10.494, 17.856], [8.402, 7.844, 19.112], [3.335, 1.376, 18.802], [6.15, 10.137, 15.798], [0.738, 3.287, 17.807], [7.338, 6.952, 21.884], [3.7, 7.709, 14.327], [6.805, 3.525, 19.385], [5.132, 6.755, 15.302], [0.011, 6.819, 17.703], [5.945, 5.235, 20.085], [2.143, 8.145, 15.74], [9.593, 3.485, 12.915], [8.637, 7.897, 12.7], [7.232, 3.784, 12.97], [2.974, 3.905, 14.51], [6.426, 5.628, 13.81], [8.173, 6.794, 17.071], [10.115, 9.186, 14.608], [5.778, 2.438, 13.389], [4.429, 9.471, 15.158], [2.494, 5.896, 14.413], [3.658, 6.273, 18.164], [0.598, 6.962, 14.337], [5.85, 3.634, 17.689], [3.958, 9.436, 12.435], [6.495, 1.621, 15.311], [8.687, 5.021, 19.44], [2.034, 7.871, 17.94], [9.178, 3.111, 15.026], [3.736, 2.594, 12.968], [1.438, 10.244, 15.37]]}, "structure_after_r2SCAN": {"cell_angstrom": [10.5, 10.5, 29.0], "elements": "Si O Si Si Si O O O O Si O O Si O O O O O Si O O Si O O Si Si O Si O Si O O O O Si O O Si O Si O O O Si Si O Si Si Si O Si O O O Si O O O O O O O O Si O O O O O Si O O Hf O Hf O O O O O O Hf O O O Hf Hf O Hf O O Hf Hf Hf O O Hf O Hf O O Hf Hf Hf O Hf O O O Hf O O Hf Hf Hf O O O O O O Hf O O Hf O O O O O O O O O O Hf O O Hf Hf O O O O Tb O O Sc Tb Tb O Sc O O O Tb O O O O Tb O O Tb", "tags": "00001001110001000001110011011001110110111000011011000011100110111100100022121212221221212222211121112112212222112212212112211122222111111211111111111111111111111111", "positions_angstrom": [[8.664, 9.329, 6.3], [10.185, 8.838, 6.239], [7.684, 6.596, 6.153], [7.259, 2.282, 8.578], [7.845, 8.74, 11.506], [2.057, 10.131, 6.221], [5.978, 1.662, 7.785], [2.381, 5.848, 11.279], [4.502, 6.73, 12.546], [2.76, 2.347, 9.186], [9.453, 3.037, 5.306], [3.985, 9.291, 7.696], [4.941, 5.082, 6.326], [10.111, 10.192, 9.749], [10.035, 4.465, 7.555], [1.264, 8.725, 8.284], [8.048, 9.364, 7.82], [1.68, 3.224, 8.352], [7.469, 8.053, 8.619], [5.715, 0.858, 12.084], [3.734, 7.443, 9.891], [2.317, 9.606, 12.187], [6.226, 5.941, 5.81], [8.746, 0.332, 5.689], [5.217, 4.329, 9.241], [3.91, 6.34, 11.086], [8.416, 2.32, 7.463], [9.114, 0.731, 10.577], [4.139, 3.151, 9.366], [5.539, 1.998, 6.239], [4.389, 0.881, 5.969], [-0.002, 5.707, 12.458], [0.384, 7.567, 10.5], [7.865, 1.308, 9.7], [3.386, 0.126, 7.01], [2.238, 1.998, 10.683], [0.367, 4.972, 9.956], [2.026, 5.938, 6.173], [8.421, 10.22, 11.636], [5.233, 9.95, 11.543], [6.725, 3.698, 9.196], [6.88, 1.986, 5.316], [7.811, 8.13, 5.551], [4.512, 8.522, 8.997], [0.859, 4.606, 8.469], [9.802, 1.923, 11.364], [2.229, 2.078, 12.305], [1.22, 8.806, 6.663], [0.772, 6.08, 11.078], [5.01, 5.25, 10.564], [9.922, 4.499, 5.926], [8.8, 5.603, 5.53], [1.813, 5.718, 7.774], [5.887, 7.891, 8.478], [8.555, 8.454, 14.168], [1.279, 3.139, 13.064], [6.266, 8.715, 11.784], [4.932, 5.23, 7.929], [3.539, 5.602, 5.707], [1.95, 9.582, 10.644], [1.782, 8.416, 13.137], [0.9, 5.006, 5.41], [4.849, 9.815, 9.977], [0.718, 8.998, 9.77], [8.074, 8.014, 10.088], [8.561, 6.929, 14.805], [4.967, 3.49, 6.015], [1.839, 7.519, 5.92], [1.847, 0.531, 12.851], [8.409, 1.913, 5.892], [7.998, 6.759, 7.767], [3.024, 1.074, 8.254], [6.062, 5.08, 21.958], [7.173, 3.331, 21.668], [4.467, -0.01, 19.314], [9.894, 10.328, 21.47], [4.94, 4.158, 14.483], [7.504, 1.582, 23.482], [6.02, 6.543, 17.738], [4.695, 1.578, 23.434], [9.894, 3.324, 21.466], [3.397, 10.328, 23.057], [5.944, 8.707, 19.833], [1.925, 10.327, 21.665], [7.175, 10.333, 21.668], [2.34, 2.463, 17.286], [0.81, 1.578, 21.947], [8.87, 0.15, 18.635], [0.812, 8.578, 21.95], [2.253, 8.579, 23.48], [2.252, 1.58, 23.473], [8.649, 3.328, 23.055], [0.811, 5.077, 21.948], [10.034, 3.419, 19.188], [2.218, 1.677, 15.542], [0.604, 8.394, 19.741], [6.062, 8.582, 21.956], [3.55, 8.687, 19.046], [9.817, 6.589, 19.421], [8.268, 2.766, 18.014], [4.646, 10.331, 21.474], [4.855, 6.919, 19.288], [4.907, 5.178, 16.585], [8.649, 10.33, 23.057], [7.506, 5.079, 23.484], [7.612, 2.992, 16.084], [9.947, 1.579, 23.426], [4.696, 5.079, 23.433], [1.924, 6.828, 21.666], [6.059, 1.581, 21.957], [7.273, 9.395, 14.23], [3.201, 4.019, 16.458], [3.398, 6.827, 23.058], [3.395, 3.328, 23.057], [0.157, 10.329, 19.181], [9.892, 6.827, 21.466], [4.695, 8.578, 23.43], [7.098, 4.911, 15.804], [2.252, 5.078, 23.479], [7.406, 8.828, 16.667], [6.017, 1.567, 19.822], [8.651, 6.828, 23.058], [7.505, 8.584, 23.484], [0.54, 1.672, 19.818], [7.362, 9.441, 18.536], [0.623, 5.031, 19.817], [4.644, 6.828, 21.473], [9.947, 5.076, 23.423], [4.644, 3.328, 21.474], [1.924, 3.33, 21.662], [9.947, 8.573, 23.426], [1.059, 10.022, 17.439], [5.673, 10.394, 17.672], [8.3, 7.768, 18.951], [3.194, 1.268, 18.643], [6.037, 10.084, 15.647], [0.583, 3.226, 17.585], [7.174, 6.832, 21.673], [3.626, 7.638, 14.265], [6.661, 3.406, 19.202], [5.093, 6.72, 15.201], [-0.117, 6.724, 17.466], [5.801, 5.104, 19.887], [2.069, 8.069, 15.649], [9.53, 3.481, 12.808], [8.594, 7.857, 12.614], [7.176, 3.76, 12.887], [2.898, 3.854, 14.409], [6.424, 5.645, 13.695], [8.057, 6.657, 16.935], [9.999, 9.055, 14.59], [5.709, 2.437, 13.303], [4.304, 9.432, 15.061], [2.443, 5.843, 14.349], [3.541, 6.169, 17.98], [0.502, 6.9, 14.372], [5.75, 3.518, 17.494], [3.911, 9.435, 12.384], [6.405, 1.563, 15.172], [8.558, 4.957, 19.163], [1.922, 7.758, 17.808], [9.113, 3.003, 14.898], [3.669, 2.529, 12.905], [1.361, 10.17, 15.244]]}, "notes_on_the_results": {"known_limit": "Where our DFT code holds a lanthanide's 4f shell in the core, it uses pslibrary's PAW files with an added f projector. That projector was set by agreement with VASP, so a repeat in VASP isn't wholly independent. "}, "run_times": ["melt and quench of 2 cells with the learned potential PET-MAD, 64 runs (164 atoms): 1,965 to 4,419 s each on 4 vCPUs (AMD EPYC, Intel Xeon).", "r²SCAN relaxation in our DFT code, 128 runs (164 atoms): 109 to 863 s each on 16 vCPUs (AMD EPYC, Intel Xeon).", "HSE06 single point in our DFT code, 4 runs (164 atoms): 542 to 845 s each on 16 vCPUs (AMD EPYC, Intel Xeon)."]}